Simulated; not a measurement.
{"title": "SiH₃CH₃(g) → SiH₃* + CH₃*, at whichever two nearby dimer atoms give the lowest path (bare Si and bare Si) on Si(001)-2×1", "sort": "dissociative adsorption", "process": "epitaxy on Si from the vapour, or its doping, pretreatment or contamination", "equation": "SiH₃CH₃(g) → SiH₃* + CH₃*", "surface": "Si(001)-2×1: rows of dimers, eight to a cell. It is clean. The site is whichever two nearby dimer atoms give the lowest path (Si and Si), which are bare. In the equation, * marks a group on the surface.", "molecules": ["methylsilane"], "series": [{"series": "dissociative adsorption, as the reaction changes (crystal: Si; face: (001)-2×1; cover of the other sites: none; at whichever two nearby dimer atoms give the lowest path (bare Si and bare Si))", "what_changes": "the reaction", "here": "SiH₃CH₃(g) → SiH₃* + CH₃*"}, {"series": "dissociative adsorption, as the crystal changes (reaction: SiH₃CH₃(g) → SiH₃* + CH₃*; face: (001)-2×1; cover of the other sites: none; site: whichever two nearby dimer atoms give the lowest path)", "what_changes": "the crystal", "here": "Si, at whichever two nearby dimer atoms give the lowest path (bare Si and bare Si)"}], "method": {"slab": "The slab has 7 atomic layers, and was built at the bulk's r²SCAN+rVV10 lattice constants. Its lowest two layers are held, as is the underside's ending of H. The top's reconstruction and cover were chosen, and weren't tested against others. For this record DFT relaxed all but the 64 held atoms of the slab's 144 (Si₁₁₂H₃₂), in a periodic cell of 15.37 by 15.37 Å at 90° (2.36 nm²) that is 27.5 Å high.", "dft": "Plane-wave PAW DFT in our DFT code, with a cutoff of 510 eV (around which the plane waves fade out), the single k-point (0.25, 0.25), Gaussian smearing of 0.02 eV and a dipole correction. Each gas is one molecule in a box, at the same cutoff. Structures were converged on r²SCAN+rVV10's own forces, to 0.03 eV/Å unless a doubt says otherwise, by our optimiser, in which a learned potential only chooses the next point. Each energy is then a single point with a search for lower electronic states, magnetic ones included. The values in HSE06-D3(BJ), rev-vdW-DF2 and RPBE are such single points on r²SCAN+rVV10's structures, and not those methods' own minima or saddles. RPBE has no dispersion term, so can put a state that dispersion binds, as it does a large adsorbed molecule, far too high.", "search": "Paths were searched with the potential PET-MAD (PET-MAD-S 1.6, learned from r²SCAN without spin), with D3(BJ) added. From 10 choices of reacting atoms it relaxed 142 poses with the bonds half made, tried to climb from 22 of them to saddles, and drove the bonds from 10 other starts, and found 6 paths, repeats included. The choices were of these sorts: the two halves go to the two atoms of one dimer; the two halves go to neighbouring atoms of two dimers in one row; the two halves go to facing atoms of two dimer rows; the two halves go to opposite ends of two neighbouring dimers. 5 of the lowest paths were then tried in DFT. The record gives one that runs downhill from the gas if there is one, and otherwise the lowest, preferring those without side reactions. Each saddle has a negative curvature in DFT, and was followed down on both sides. A lower path, or another reaction altogether, may exist. Any barrier between the gas and the path's start wasn't searched for in DFT.", "zero_point_terms": "They are harmonic, from the vibrations of 14 atoms at and around the reacting bonds, with all the others held. Each is for r²SCAN+rVV10's own states, and needn't suit a method whose value is between others.", "warnings": "The optimiser's points go through the program's interface for dynamics, which can warn of a trajectory's energy whenever the search jumps to an unrelated structure. A real change of electronic state at a given structure shows against its single point, and is then listed as a doubt."}, "known_errors": ["This sort of step missed our check against measurements. Against 3 measured activation energies of hydrides' and HCl's sticking on Si(001) and Ge(001), with zero-point terms added and the lowest of our mechanisms for each, r²SCAN+rVV10 was off by 0.33 eV on average (98% of their mean size), and too low in each. On the same structures the error was 0.26 eV (77%) in HSE06-D3(BJ), 0.21 eV (62%) in rev-vdW-DF2, 0.19 eV (57%) in RPBE. An apparent activation energy of sticking is only a rough measure of the saddle's energy from the gas.", "In 94 random steps of this kind, a second search with two to four times the tries found a path more than 0.1 eV lower, or one with no barrier, in 6, where barriers averaged 1.0 eV. Six slower ones hadn't ended, and neither search can find a mechanism that wasn't among its routes.", "On our structures, mostly of non-metals, VASP's single points repeated 133 of r²SCAN+rVV10's barriers to 0.008 eV on average (1% of their mean size), and 159 reaction energies to 0.012 eV (1%). A finer k-mesh moved such values by under 0.01 eV on average (under 1%), and by 0.17 eV at most.", "Energies are electronic ones, extrapolated to no smearing, with no zero-point, thermal or entropy terms and no spin–orbit coupling. They hold for this slab and coverage, and the slab's size wasn't varied for this case."], "reacting_bonds": {"site_and_mechanism": "the two halves go to the two atoms of one dimer", "bonds_to_form": ["Si145–Si11", "C146–Si12"], "bonds_to_break": ["Si145–C146"]}, "outcome": "One saddle was found on the path.", "values": [{"quantity": "barrier", "definition": "The energy of the saddle less that of the adsorbed complex. The path itself starts 0.37 eV above the latter, and no barrier between those two was calculated.", "eV": {"r²SCAN+rVV10": 1.29, "HSE06-D3(BJ)": 1.29, "rev-vdW-DF2": 1.31, "RPBE": 1.31}, "agreement": "The slab's 3 methods with dispersion span 0.02 eV, or 2% of r²SCAN+rVV10's value.", "zero_point_term_to_add_eV": {"r²SCAN+rVV10": -0.03}}, {"quantity": "saddle's energy from the gas", "definition": "The energy of the saddle less that of the reactants apart. It's negative where the saddle lies below the gas's level.", "eV": {"r²SCAN+rVV10": 0.68, "HSE06-D3(BJ)": 0.56, "rev-vdW-DF2": 0.75, "RPBE": 1.38}, "agreement": "The slab's 3 methods with dispersion agree on the sign, and span 0.19 eV, or 28% of r²SCAN+rVV10's value. RPBE, without dispersion, has the same sign as r²SCAN+rVV10.", "zero_point_term_to_add_eV": {"r²SCAN+rVV10": 0.0}}, {"quantity": "reverse barrier", "definition": "The energy of the saddle less that of the path's end.", "eV": {"r²SCAN+rVV10": 3.01, "HSE06-D3(BJ)": 2.99, "rev-vdW-DF2": 2.88, "RPBE": 3.01}, "agreement": "The slab's 3 methods with dispersion span 0.13 eV, or 4% of r²SCAN+rVV10's value.", "zero_point_term_to_add_eV": {"r²SCAN+rVV10": -0.04}}, {"quantity": "largest rise", "definition": "Each method's own largest rise from one state to a later one, between the reactants and the products, among the states that it calculated. In r²SCAN+rVV10 it's from the adsorbed complex to the saddle.", "eV": {"r²SCAN+rVV10": 1.29, "HSE06-D3(BJ)": 1.29, "rev-vdW-DF2": 1.31, "RPBE": 1.38}, "agreement": "The slab's 3 methods with dispersion span 0.02 eV, or 2% of r²SCAN+rVV10's value.", "zero_point_term_to_add_eV": {"r²SCAN+rVV10": -0.03}}, {"quantity": "adsorption energy", "definition": "The energy of the adsorbed complex less that of the reactants apart. It's negative where the gas binds, before it reacts. Only places near the reacting sites were searched.", "eV": {"r²SCAN+rVV10": -0.61, "HSE06-D3(BJ)": -0.73, "rev-vdW-DF2": -0.55, "RPBE": 0.07}, "agreement": "The slab's 3 methods with dispersion agree on the sign, and span 0.18 eV, or 30% of r²SCAN+rVV10's value. RPBE, without dispersion, has the opposite sign to r²SCAN+rVV10.", "zero_point_term_to_add_eV": {"r²SCAN+rVV10": 0.03}}, {"quantity": "reaction energy", "definition": "The energy of the path's end less that of the reactants apart. It's negative where the step releases energy. The product is the minimum in which this path ends, and may not be the lowest.", "eV": {"r²SCAN+rVV10": -2.34, "HSE06-D3(BJ)": -2.43, "rev-vdW-DF2": -2.13, "RPBE": -1.63}, "agreement": "The slab's 3 methods with dispersion agree on the sign, and span 0.30 eV, or 13% of r²SCAN+rVV10's value. RPBE, without dispersion, has the same sign as r²SCAN+rVV10.", "zero_point_term_to_add_eV": {"r²SCAN+rVV10": 0.03}}], "rate_constants": {"about": "log₁₀ of rates in s⁻¹ over one saddle at one site, by harmonic transition-state theory. Each takes its method's energies, and r²SCAN+rVV10's quantum vibrations of the atoms that the zero-point terms cover, with those under 50 cm⁻¹ raised to that. The spread is that of the methods with dispersion. It isn't the whole error, since tunnelling, other paths, anharmonic motion and the other atoms' entropy are left out. None is given where a barrier is too low for the theory, or from a molecule that the method binds by under 3kT. They haven't been checked against measurements, and aren't rates of growth or etching.", "tables": [{"of": "From the gas over the saddle. It's for a free site and an ideal gas at 1 Torr, and holds while adsorbed molecules mostly desorb again. None is given where they would mostly fill the site.", "rates": [{"celsius": 400, "log10_per_second": {"r²SCAN+rVV10": -4.0, "HSE06-D3(BJ)": -3.1, "rev-vdW-DF2": -4.5, "RPBE": -9.3}, "spread_in_decades": 1.4}, {"celsius": 600, "log10_per_second": {"r²SCAN+rVV10": -2.7, "HSE06-D3(BJ)": -2.0, "rev-vdW-DF2": -3.1, "RPBE": -6.7}, "spread_in_decades": 1.1}, {"celsius": 800, "log10_per_second": {"r²SCAN+rVV10": -1.8, "HSE06-D3(BJ)": -1.2, "rev-vdW-DF2": -2.1, "RPBE": -5.1}, "spread_in_decades": 0.9}, {"celsius": 1000, "log10_per_second": {"r²SCAN+rVV10": -1.2, "HSE06-D3(BJ)": -0.7, "rev-vdW-DF2": -1.5, "RPBE": -4.0}, "spread_in_decades": 0.8}]}, {"of": "From the adsorbed complex over the saddle. The molecule can desorb instead, so this doesn't rank gases by how readily they react.", "rates": [{"celsius": 400, "log10_per_second": {"r²SCAN+rVV10": 2.6, "HSE06-D3(BJ)": 2.5, "rev-vdW-DF2": 2.4, "RPBE": null}, "spread_in_decades": 0.2}, {"celsius": 600, "log10_per_second": {"r²SCAN+rVV10": 4.7, "HSE06-D3(BJ)": 4.7, "rev-vdW-DF2": 4.6, "RPBE": null}, "spread_in_decades": 0.1}, {"celsius": 800, "log10_per_second": {"r²SCAN+rVV10": 6.1, "HSE06-D3(BJ)": 6.1, "rev-vdW-DF2": 6.0, "RPBE": null}, "spread_in_decades": 0.1}, {"celsius": 1000, "log10_per_second": {"r²SCAN+rVV10": 7.0, "HSE06-D3(BJ)": 7.0, "rev-vdW-DF2": 6.9, "RPBE": null}, "spread_in_decades": 0.1}]}, {"of": "Backwards from the path's end over the saddle.", "rates": [{"celsius": 400, "log10_per_second": {"r²SCAN+rVV10": -10.3, "HSE06-D3(BJ)": -10.1, "rev-vdW-DF2": -9.3, "RPBE": -10.3}, "spread_in_decades": 1.0}, {"celsius": 600, "log10_per_second": {"r²SCAN+rVV10": -5.2, "HSE06-D3(BJ)": -5.0, "rev-vdW-DF2": -4.4, "RPBE": -5.2}, "spread_in_decades": 0.8}, {"celsius": 800, "log10_per_second": {"r²SCAN+rVV10": -2.0, "HSE06-D3(BJ)": -1.8, "rev-vdW-DF2": -1.3, "RPBE": -1.9}, "spread_in_decades": 0.7}, {"celsius": 1000, "log10_per_second": {"r²SCAN+rVV10": 0.2, "HSE06-D3(BJ)": 0.4, "rev-vdW-DF2": 0.8, "RPBE": 0.3}, "spread_in_decades": 0.6}]}]}, "notes": ["A separate search over sites and conformers found no product of this equation alone that lies more than 0.05 eV below this path's.", "HSE06-D3(BJ)'s values are less sure, since the program warned of the surface before the step, the saddle, the path's end and the adsorbed complex (dispersion reference change)."], "states": {"about": "All of these are r²SCAN+rVV10's, unless a key names another method. An atom's number is its place in the cell, and a bonded neighbour is any atom within about 1.3 times the sum of the covalent radii, which at a saddle can be a mere contact. Energies count from the surface before the step, with any arriving gas far away. An imaginary wavenumber is from DFT's curvature along a direction that the optimiser's model gave, so its size is a lower limit. Stiff vibrations are the harmonic ones above 1300 cm⁻¹, of the atoms around the reacting bonds alone. Bader's charges are left out where their basins were doubtful, and on a slab with covalent bonds between like atoms, where their signs can mislead. Löwdin's are on another scale, and are too positive by the electrons that their orbitals miss, as their mean shows. A slab's gap and edges are those of the whole thin slab at its k-points, surface states and underside included, so they aren't the material's own. Those points omit Γ, so they can overstate even the slab's gap, and serve only to compare states. Where a molecule has no bound empty level, its LUMO is a state of its box. The dipole is the whole cell's, and is positive where its positive end is on top.", "in_order": [{"state": "the surface before the step", "is": "a minimum", "bonded_neighbours_Å": {"Si11": "Si12 2.34, Si23 2.39, Si27 2.39", "Si12": "Si24 2.33, Si28 2.33, Si11 2.34"}, "loewdin_charges_e": {"Si11": -0.12, "Si12": 0.24, "mean of all atoms": 0.04}, "gap_eV": {"r²SCAN+rVV10": 0.58, "HSE06-D3(BJ)": 0.96}, "band_edges_from_the_vacuum_eV": {"r²SCAN+rVV10": {"highest_filled": -5.34, "lowest_empty": -4.76}, "HSE06-D3(BJ)": {"highest_filled": -5.51, "lowest_empty": -4.55}}, "dipole_e_Å": -0.33}, {"state": "the arriving gas", "is": "a molecule of SiCH₆", "lengths_Å": {"Si145–C146": 1.87}, "stiff_vibrations_per_cm": [1457, 1458, 2216, 2217, 2221, 3039, 3117, 3118], "bonded_neighbours_Å": {"Si145": "H152 1.48, H151 1.48, H150 1.48, C146 1.87", "C146": "H148 1.09, H149 1.09, H147 1.09, Si145 1.87"}, "loewdin_charges_e": {"Si145": 0.74, "C146": -0.77, "mean of all atoms": 0.04}, "homo_lumo_gap_eV": {"r²SCAN+rVV10": 8.06, "HSE06-D3(BJ)": 8.33}}, {"state": "the adsorbed complex", "is": "a minimum off the path, the lowest that was found with the gas whole, which may lie at another site", "energy_eV": -0.61, "lengths_Å": {"Si145–C146": 1.85, "H152–Si12": 1.76, "Si145–Si12": 3.1}, "stiff_vibrations_per_cm": [1429, 1431, 1858, 2240, 2262, 3028, 3107, 3121], "bonded_neighbours_Å": {"Si12": "H152 1.76, Si24 2.35, Si28 2.36, Si11 2.40", "Si145": "H150 1.48, H151 1.48, H152 1.56, C146 1.85", "C146": "H147 1.09, H149 1.09, H148 1.09, Si145 1.85", "H152": "Si145 1.56, Si12 1.76"}, "loewdin_charges_e": {"Si12": 0.25, "Si145": 0.86, "C146": -0.75, "H152": -0.1, "mean of all atoms": 0.04}, "gap_eV": {"r²SCAN+rVV10": 0.6, "HSE06-D3(BJ)": 0.98}, "dipole_e_Å": 0.1, "other_bonds_since_the_reactants": "Si12–H152 formed"}, {"state": "the path's start", "is": "a minimum", "energy_eV": -0.24, "lengths_Å": {"Si145–Si11": 4.5, "C146–Si12": 3.46, "Si145–C146": 1.87}}, {"state": "the saddle", "is": "a saddle", "energy_eV": 0.68, "lengths_Å": {"Si145–Si11": 2.79, "C146–Si12": 2.11, "Si145–C146": 2.12}, "angles_deg": {"C146–Si145–Si11": 89, "Si145–C146–Si12": 82}, "imaginary_wavenumber_per_cm": 306, "stiff_vibrations_per_cm": [1394, 1422, 2018, 2151, 2233, 2909, 2963, 3117], "bonded_neighbours_Å": {"Si11": "Si27 2.37, Si23 2.37, Si12 2.39, Si145 2.79", "Si12": "C146 2.11, Si24 2.38, Si28 2.38, Si11 2.39", "Si145": "H150 1.48, H151 1.49, H152 1.50, C146 2.12, Si11 2.79", "C146": "H149 1.09, H147 1.10, H148 1.10, Si12 2.11, Si145 2.12"}, "loewdin_charges_e": {"Si11": -0.15, "Si12": 0.31, "Si145": 0.68, "C146": -0.73, "mean of all atoms": 0.04}, "gap_eV": {"r²SCAN+rVV10": 0.62, "HSE06-D3(BJ)": 1.0}, "dipole_e_Å": 0.07}, {"state": "the path's end", "is": "a minimum", "energy_eV": -2.34, "lengths_Å": {"Si145–Si11": 2.34, "C146–Si12": 1.88, "Si145–C146": 4.11}, "stiff_vibrations_per_cm": [1442, 1445, 2191, 2205, 2212, 3016, 3097, 3108], "bonded_neighbours_Å": {"Si11": "Si145 2.34, Si23 2.36, Si27 2.36, Si12 2.41", "Si12": "C146 1.88, Si24 2.37, Si28 2.37, Si11 2.41", "Si145": "H150 1.49, H151 1.49, H152 1.49, Si11 2.34", "C146": "H147 1.09, H148 1.09, H149 1.09, Si12 1.88"}, "loewdin_charges_e": {"Si11": 0.01, "Si12": 0.38, "Si145": 0.41, "C146": -0.72, "mean of all atoms": 0.04}, "gap_eV": {"r²SCAN+rVV10": 0.64, "HSE06-D3(BJ)": 1.02}, "dipole_e_Å": -0.13}]}, "structures": {"about": "Positions in Å of the reacting groups and the atoms that hold them, with the vacuum along +z. The slab is periodic in its plane, so two bonded atoms may be printed a cell apart. The minima and saddles are r²SCAN+rVV10's.", "the path's start": "Si11 8.30 7.67 15.27; Si12 10.53 7.70 14.54; Si23 7.79 5.87 13.79; Si24 11.42 5.67 13.79; Si27 7.79 9.49 13.81; Si28 11.42 9.72 13.81; Si145 11.33 8.85 18.39; C146 12.51 7.81 17.38; H147 13.36 7.48 17.98; H148 12.02 6.91 16.99; H149 12.91 8.38 16.53; H150 10.79 8.05 19.52; H151 12.02 10.04 18.94; H152 10.19 9.30 17.56", "the saddle": "Si11 8.31 7.65 15.16; Si12 10.68 7.68 14.85; Si23 7.78 5.81 13.77; Si24 11.39 5.70 13.75; Si27 7.79 9.52 13.80; Si28 11.41 9.70 13.84; Si145 9.77 8.72 17.28; C146 11.34 7.36 16.83; H147 11.06 7.24 17.89; H148 11.36 6.29 16.56; H149 12.34 7.80 16.84; H150 8.99 8.02 18.32; H151 10.80 9.54 17.98; H152 9.05 9.78 16.51", "the path's end": "Si11 8.47 7.69 15.01; Si12 10.89 7.69 15.02; Si23 7.80 5.81 13.75; Si24 11.41 5.73 13.80; Si27 7.80 9.57 13.75; Si28 11.41 9.65 13.80; Si145 7.45 7.69 17.11; C146 11.55 7.69 16.78; H147 11.22 8.58 17.32; H148 11.22 6.80 17.32; H149 12.65 7.69 16.77; H150 7.84 6.47 17.87; H151 7.85 8.90 17.88; H152 5.98 7.69 16.93"}, "run_times": ["relaxations with the learned potential PET-MAD and D3(BJ) (144 atoms): 34 s on 8 vCPUs (AMD EPYC).", "r²SCAN+rVV10 relaxation in our DFT code, with the learned potential PET-MAD choosing the steps, 11 runs (144 to 152 atoms): 44 to 662 s each on 16 vCPUs (AMD EPYC, Intel Xeon, Intel Xeon 6975P-C).", "r²SCAN+rVV10 single point in our DFT code, with a search for lower electronic states, 14 runs (144 to 152 atoms): 110 to 528 s each on 16 vCPUs (AMD EPYC, Intel Xeon).", "search for the step's paths with the learned potential PET-MAD and D3(BJ) (152 atoms): 4,905 s on 16 vCPUs (AMD EPYC).", "r²SCAN+rVV10 relaxation of a molecule in our DFT code, with the learned potential PET-MAD choosing the steps (8 atoms): 19 s on 8 vCPUs (AMD EPYC).", "r²SCAN+rVV10 single point of a molecule in our DFT code, with a search for lower electronic states (8 atoms): 18 s on 8 vCPUs (AMD EPYC).", "r²SCAN+rVV10 search for saddles and their ends in our DFT code, with the learned potential PET-MAD choosing the steps (152 atoms): 12,051 s on 16 vCPUs (AMD EPYC).", "rev-vdW-DF2 single point of a molecule in our DFT code, with a search for lower electronic states (8 atoms): 14 s on 8 vCPUs (AMD EPYC).", "RPBE single point of a molecule in our DFT code, with a search for lower electronic states (8 atoms): 9 s on 8 vCPUs (AMD EPYC).", "HSE06-D3(BJ) single point of a molecule in our DFT code, with a search for lower electronic states (8 atoms): 14 s on 8 vCPUs (AMD EPYC).", "rev-vdW-DF2 single point in our DFT code, with a search for lower electronic states (144 atoms): 59 s on 16 vCPUs (AMD EPYC).", "RPBE single point in our DFT code, with a search for lower electronic states (144 atoms): 51 s on 16 vCPUs (AMD EPYC).", "HSE06-D3(BJ) single point in our DFT code, with a search for lower electronic states (144 atoms): 22 s on one H200.", "rev-vdW-DF2 single points on 3 structures in our DFT code, with a search for lower electronic states (152 atoms): 357 s on 16 vCPUs (AMD EPYC).", "RPBE single points on 3 structures in our DFT code, with a search for lower electronic states (152 atoms): 267 s on 16 vCPUs (AMD EPYC).", "HSE06-D3(BJ) single points on 3 structures in our DFT code, with a search for lower electronic states (152 atoms): 62 s on one H200.", "r²SCAN+rVV10 force constants by finite differences in our DFT code, 4 runs (144 to 152 atoms): 368 to 1,667 s each on 16 vCPUs (AMD EPYC).", "r²SCAN+rVV10 force constants by finite differences in our DFT code (8 atoms): 98 s on 8 vCPUs (AMD EPYC).", "search for the lowest product with the learned potential PET-MAD and D3(BJ) (152 atoms): 280 s on 16 vCPUs (Intel Xeon)."]}